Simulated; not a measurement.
{"material": "TiN(001) on Ti-ended Ti₅Si₃(10−11) (Mn₅Si₃ structure)", "family": "metal films on silicides and a germanide", "design": {"metal": "TiN(001)", "substrate": "Ti5Si3(10-11):Ti"}, "interface": "TiN(001) on Ti-ended Ti₅Si₃(10−11) (Mn₅Si₃ structure)", "metal_structure": "rock salt", "model": "A clean film on a clean face, at 0 K. It is strained to a common cell with at least six of its atoms to a layer, and never to a smaller one or a multiple of that, even where the two lattices match, so it usually meets the face at many different sites. The work of adhesion is the work to part them, or twice the metal's surface energy if that is less. The contact angle follows from it by the Young–Dupré equation.", "method": "r²SCAN+rVV10 with PAW at 450 eV, in the DFT code. The learned potential PET-MAD searched for the face's reconstruction and the film's placing, and DFT relaxed the lowest that it found, with the ceramic's lower half held and the film's outer layers rigid. There is no dipole correction. Each material's crystal and surface energy, and an insulator's band edges, were calculated once beforehand, and aren't among this design's timed runs.", "check_against_measurements": {"summary": "No measurement of wetting was found for these crystals, so the values are unchecked. On insulating oxides and halides, the same method's changes were 0.73 J/m² off, against 0.84 for predicting none.", "properties": {}}, "warnings": ["This face's ending names its highest atoms, or an ionic crystal's highest cation, which needn't make up its whole outer plane.", "The film is perfectly ordered, and none of its elements is let gather at a face. Its contact angle is only formal."], "work_of_adhesion_J_per_m2": 2.33, "work_to_part_J_per_m2": 2.33, "work_to_part_before_sides_relax_J_per_m2": 3.6, "work_to_part_by_PET_MAD_J_per_m2": 1.7, "given_back_as_sides_relax_J_per_m2": {"film": 0.68, "ceramic": 0.59}, "contact_angle_degrees": 72, "metal_surface_energy_J_per_m2": 1.78, "ceramic_surface_energy_mean_of_both_faces_J_per_m2": 2.6, "first_layer_above_highest_ceramic_atom_angstrom": 1.8, "first_layer_to_nearest_ceramic_atom": {"N–Ti": {"least_angstrom": 2.0, "mean_angstrom": 2.53, "film_atoms": 14, "film_atoms_near_the_least": 8, "near_means_within_angstrom": 0.35}, "N–Si": {"least_angstrom": 2.79, "mean_angstrom": 3.39, "film_atoms": 14, "film_atoms_near_the_least": 3, "near_means_within_angstrom": 0.35}, "Ti–Ti": {"least_angstrom": 2.52, "mean_angstrom": 2.81, "film_atoms": 14, "film_atoms_near_the_least": 8, "near_means_within_angstrom": 0.35}, "Ti–Si": {"least_angstrom": 2.63, "mean_angstrom": 3.4, "film_atoms": 14, "film_atoms_near_the_least": 5, "near_means_within_angstrom": 0.35}}, "in_the_top_angstrom_of_a_cell_of_the_bare_face": "5 Ti and 2 Si", "area_angstrom2": 122.1, "film_principal_strains": [0.0436, -0.064], "angle_as_laid_between_film_shortest_in_plane_bond_and_face_shortest_repeat_degrees": 36.4, "k_mesh": [3, 2, 1], "crystals": ["Ti₅Si₃ is indexed in P63/mcm, with a = 7.432 Å, c = 5.100 Å, as DFT relaxed it. It started from the Crystallography Open Database's entry 1541130, which PET-MAD relaxed first."], "structure_relaxed_by_PET_MAD": {"cell_angstrom": [[5.95, 6.771, 0.0], [-12.077, 6.771, 0.0], [0.0, 0.0, 30.498]], "elements": ["Ti", "Ti", "Ti", "Ti", "Si", "Si", "Ti", "Ti", "Ti", "Ti", "Si", "Si", "Ti", "Ti", "Si", "Si", "Ti", "Ti", "Ti", "Ti", "Si", "Si", "Ti", "Ti", "Ti", "Ti", "Si", "Si", "Ti", "Ti", "Si", "Si", "Ti", "Ti", "Ti", "Ti", "Si", "Si", "Ti", "Ti", "Ti", "Ti", "Si", "Si", "Ti", "Ti", "Si", "Si", "Ti", "Ti", "Ti", "Ti", "Si", "Si", "Ti", "Ti", "Ti", "Ti", "Si", "Si", "Ti", "Ti", "Si", "Si", "Ti", "Ti", "Ti", "Ti", "Si", "Si", "Ti", "Ti", "Ti", "Ti", "Si", "Si", "Ti", "Ti", "Si", "Si", "Ti", "Ti", "Ti", "Ti", "Si", "Si", "Ti", "Ti", "Ti", "Ti", "Si", "Si", "Ti", "Ti", "Si", "Si", "Ti", "Ti", "Ti", "Ti", "Ti", "Ti", "Ti", "Ti", "Ti", "Ti", "Ti", "Ti", "Ti", "Ti", "N", "N", "N", "N", "N", "N", "N", "N", "N", "N", "N", "N", "N", "N", "Ti", "Ti", "Ti", "Ti", "Ti", "Ti", "Ti", "Ti", "Ti", "Ti", "Ti", "Ti", "Ti", "Ti", "N", "N", "N", "N", "N", "N", "N", "N", "N", "N", "N", "N", "N", "N", "Ti", "Ti", "Ti", "Ti", "Ti", "Ti", "Ti", "Ti", "Ti", "Ti", "Ti", "Ti", "Ti", "Ti", "N", "N", "N", "N", "N", "N", "N", "N", "N", "N", "N", "N", "N", "N", "Ti", "Ti", "Ti", "Ti", "Ti", "Ti", "Ti", "Ti", "Ti", "Ti", "Ti", "Ti", "Ti", "Ti", "N", "N", "N", "N", "N", "N", "N", "N", "N", "N", "N", "N", "N", "N"], "positions_angstrom": [[-6.862, 4.084, 16.576], [2.913, 4.511, 16.722], [-1.898, 3.706, 16.533], [-5.415, 11.23, 16.531], [-6.969, 6.546, 16.083], [2.167, 6.816, 15.936], [-4.427, 5.902, 16.457], [4.767, 6.907, 16.42], [-3.197, 8.977, 16.161], [0.926, 2.378, 16.421], [-10.744, 6.694, 15.74], [-1.853, 6.419, 15.975], [0.12, 8.283, 16.02], [-8.63, 8.362, 15.524], [-4.433, 3.6, 15.491], [-7.392, 10.523, 15.114], [-8.881, 5.151, 14.832], [0.259, 5.24, 14.892], [-2.698, 1.942, 14.59], [-5.788, 8.581, 14.825], [-1.367, 9.972, 14.26], [2.028, 3.443, 14.331], [-5.752, 5.452, 14.148], [3.414, 5.721, 14.106], [-2.762, 4.812, 13.881], [-5.764, 11.787, 13.746], [-0.633, 0.653, 13.874], [-3.815, 7.237, 14.036], [-1.26, 7.526, 13.613], [-10.162, 7.7, 13.48], [1.315, 7.193, 13.519], [-7.647, 7.122, 13.424], [-3.614, 9.585, 12.857], [-0.373, 2.942, 12.894], [-5.034, 2.86, 12.896], [-7.936, 9.608, 12.745], [-3.822, 12.119, 12.252], [-0.792, 5.347, 12.294], [-7.219, 4.864, 12.163], [1.802, 4.936, 12.189], [3.24, 7.648, 11.833], [-5.703, 7.566, 11.844], [-4.637, 5.145, 11.829], [4.386, 5.211, 11.787], [-2.744, 6.92, 11.564], [-11.704, 6.967, 11.514], [-1.353, 9.127, 11.448], [1.757, 2.42, 11.393], [-2.664, 3.892, 10.842], [-5.728, 10.663, 10.842], [0.312, 7.279, 10.842], [-8.702, 7.279, 10.842], [-1.046, 1.991, 10.234], [-4.109, 8.762, 10.234], [-2.729, 11.002, 10.189], [0.335, 4.232, 10.189], [-5.611, 3.558, 9.853], [-8.675, 10.329, 9.853], [-6.757, 5.976, 9.799], [2.257, 5.976, 9.799], [-4.151, 6.239, 9.484], [4.862, 6.239, 9.484], [-4.619, 12.629, 9.426], [-1.555, 5.858, 9.426], [2.596, 8.317, 8.8], [-6.418, 8.317, 8.8], [-1.872, 8.34, 8.846], [1.192, 1.57, 8.846], [-3.726, 3.977, 8.15], [-6.789, 10.748, 8.15], [-4.187, 10.36, 8.166], [-1.124, 3.589, 8.166], [-8.678, 6.296, 7.784], [0.336, 6.296, 7.784], [-1.553, 10.703, 7.892], [1.511, 3.932, 7.892], [-5.612, 5.69, 7.456], [3.402, 5.69, 7.456], [-1.098, 1.095, 7.441], [-4.162, 7.866, 7.441], [0.352, 9.311, 6.953], [-8.661, 9.311, 6.953], [-5.584, 12.683, 6.923], [-2.52, 5.912, 6.923], [1.961, 7.46, 6.247], [-7.053, 7.46, 6.247], [-2.552, 2.793, 6.05], [-5.615, 9.564, 6.05], [-2.42, 9.091, 6.084], [0.644, 2.32, 6.084], [-3.617, 11.328, 5.814], [-0.553, 4.557, 5.814], [-7.057, 4.899, 5.5], [1.957, 4.899, 5.5], [-4.392, 4.437, 5.65], [-7.456, 11.208, 5.65], [-9.423, 14.459, 18.381], [-10.984, 16.935, 18.402], [-0.776, 12.676, 18.678], [-3.274, 11.159, 18.554], [-5.027, 13.535, 18.456], [-6.915, 15.911, 18.716], [-8.563, 18.509, 18.764], [-10.247, 20.878, 18.723], [-2.572, 15.039, 18.599], [-4.454, 17.404, 18.834], [-5.954, 19.703, 17.973], [-13.598, 15.437, 18.57], [0.052, 16.373, 18.705], [-7.522, 12.036, 18.75], [-11.541, 14.934, 18.378], [-13.199, 17.458, 18.57], [-2.922, 13.092, 18.695], [-5.433, 11.563, 18.55], [-7.259, 13.978, 18.515], [-8.928, 16.472, 18.473], [-10.665, 18.937, 18.558], [-0.375, 14.541, 18.712], [-4.795, 15.496, 18.534], [-6.502, 17.89, 18.599], [-8.098, 20.345, 18.769], [-3.668, 9.192, 18.429], [-2.169, 16.964, 18.58], [-9.823, 12.484, 18.576], [-9.831, 12.592, 20.746], [-11.518, 14.972, 20.603], [-13.249, 17.421, 20.678], [-3.702, 9.202, 20.722], [-5.468, 11.615, 20.695], [-7.266, 14.019, 20.731], [-8.99, 16.429, 20.687], [-10.716, 18.866, 20.705], [-2.929, 13.065, 20.759], [-4.725, 15.456, 20.743], [-6.457, 17.925, 20.766], [-8.093, 20.335, 20.809], [-0.374, 14.52, 20.794], [-2.142, 16.938, 20.761], [-9.402, 14.504, 20.645], [-11.108, 16.918, 20.648], [-0.774, 12.581, 20.765], [-3.325, 11.128, 20.698], [-5.083, 13.537, 20.693], [-6.855, 15.961, 20.761], [-8.578, 18.385, 20.785], [-10.287, 20.808, 20.767], [-2.548, 15.009, 20.708], [-4.29, 17.41, 20.817], [-5.986, 19.839, 20.765], [-13.646, 15.497, 20.714], [0.056, 16.456, 20.748], [-7.642, 12.088, 20.776], [-9.382, 14.515, 22.886], [-11.12, 16.933, 22.886], [-0.781, 12.58, 22.886], [-3.343, 11.13, 22.886], [-5.081, 13.548, 22.886], [-6.819, 15.966, 22.886], [-8.558, 18.384, 22.886], [-10.296, 20.802, 22.886], [-2.519, 14.999, 22.886], [-4.257, 17.417, 22.886], [-5.995, 19.835, 22.886], [-13.683, 15.482, 22.886], [0.044, 16.45, 22.886], [-7.644, 12.097, 22.886], [-11.532, 14.999, 22.886], [-13.27, 17.417, 22.886], [-2.931, 13.064, 22.886], [-5.494, 11.613, 22.886], [-7.232, 14.031, 22.886], [-8.97, 16.45, 22.886], [-10.708, 18.868, 22.886], [-0.368, 14.515, 22.886], [-4.669, 15.482, 22.886], [-6.407, 17.9, 22.886], [-8.145, 20.318, 22.886], [-3.756, 9.195, 22.886], [-2.106, 16.933, 22.886], [-9.794, 12.58, 22.886], [-9.794, 12.58, 24.998], [-11.532, 14.999, 24.998], [-13.27, 17.417, 24.998], [-3.756, 9.195, 24.998], [-5.494, 11.613, 24.998], [-7.232, 14.031, 24.998], [-8.97, 16.45, 24.998], [-10.708, 18.868, 24.998], [-2.931, 13.064, 24.998], [-4.669, 15.482, 24.998], [-6.407, 17.9, 24.998], [-8.145, 20.319, 24.998], [-0.368, 14.515, 24.998], [-2.106, 16.933, 24.998], [-9.382, 14.515, 24.998], [-11.12, 16.933, 24.998], [-0.781, 12.58, 24.998], [-3.343, 11.13, 24.998], [-5.081, 13.548, 24.998], [-6.819, 15.966, 24.998], [-8.558, 18.384, 24.998], [-10.296, 20.802, 24.998], [-2.519, 14.999, 24.998], [-4.257, 17.417, 24.998], [-5.995, 19.835, 24.998], [-13.683, 15.482, 24.998], [0.044, 16.45, 24.998], [-7.644, 12.097, 24.998]]}, "structure_relaxed_by_DFT": {"cell_angstrom": [[5.95, 6.771, 0.0], [-12.077, 6.771, 0.0], [0.0, 0.0, 30.498]], "elements": ["Ti", "Ti", "Ti", "Ti", "Si", "Si", "Ti", "Ti", "Ti", "Ti", "Si", "Si", "Ti", "Ti", "Si", "Si", "Ti", "Ti", "Ti", "Ti", "Si", "Si", "Ti", "Ti", "Ti", "Ti", "Si", "Si", "Ti", "Ti", "Si", "Si", "Ti", "Ti", "Ti", "Ti", "Si", "Si", "Ti", "Ti", "Ti", "Ti", "Si", "Si", "Ti", "Ti", "Si", "Si", "Ti", "Ti", "Ti", "Ti", "Si", "Si", "Ti", "Ti", "Ti", "Ti", "Si", "Si", "Ti", "Ti", "Si", "Si", "Ti", "Ti", "Ti", "Ti", "Si", "Si", "Ti", "Ti", "Ti", "Ti", "Si", "Si", "Ti", "Ti", "Si", "Si", "Ti", "Ti", "Ti", "Ti", "Si", "Si", "Ti", "Ti", "Ti", "Ti", "Si", "Si", "Ti", "Ti", "Si", "Si", "Ti", "Ti", "Ti", "Ti", "Ti", "Ti", "Ti", "Ti", "Ti", "Ti", "Ti", "Ti", "Ti", "Ti", "N", "N", "N", "N", "N", "N", "N", "N", "N", "N", "N", "N", "N", "N", "Ti", "Ti", "Ti", "Ti", "Ti", "Ti", "Ti", "Ti", "Ti", "Ti", "Ti", "Ti", "Ti", "Ti", "N", "N", "N", "N", "N", "N", "N", "N", "N", "N", "N", "N", "N", "N", "Ti", "Ti", "Ti", "Ti", "Ti", "Ti", "Ti", "Ti", "Ti", "Ti", "Ti", "Ti", "Ti", "Ti", "N", "N", "N", "N", "N", "N", "N", "N", "N", "N", "N", "N", "N", "N", "Ti", "Ti", "Ti", "Ti", "Ti", "Ti", "Ti", "Ti", "Ti", "Ti", "Ti", "Ti", "Ti", "Ti", "N", "N", "N", "N", "N", "N", "N", "N", "N", "N", "N", "N", "N", "N"], "positions_angstrom": [[-6.849, 4.07, 16.546], [2.961, 4.411, 16.72], [-1.876, 3.716, 16.523], [-5.538, 11.242, 16.467], [-6.993, 6.551, 16.086], [2.125, 6.741, 15.942], [-4.436, 5.9, 16.444], [4.766, 6.92, 16.427], [-3.176, 8.987, 16.117], [0.935, 2.302, 16.374], [-10.752, 6.659, 15.688], [-1.869, 6.42, 15.961], [0.109, 8.265, 15.977], [-8.676, 8.267, 15.514], [-4.424, 3.591, 15.498], [-7.455, 10.41, 15.028], [-8.898, 5.112, 14.828], [0.235, 5.196, 14.849], [-2.704, 1.904, 14.621], [-5.795, 8.568, 14.829], [-1.363, 9.956, 14.227], [2.074, 3.421, 14.327], [-5.75, 5.448, 14.143], [3.421, 5.683, 14.122], [-2.776, 4.806, 13.855], [-5.808, 11.742, 13.714], [-0.608, 0.654, 13.921], [-3.808, 7.245, 14.026], [-1.252, 7.504, 13.612], [-10.17, 7.689, 13.445], [1.332, 7.183, 13.537], [-7.657, 7.103, 13.414], [-3.609, 9.576, 12.829], [-0.403, 2.914, 12.841], [-5.032, 2.846, 12.896], [-7.97, 9.574, 12.673], [-3.826, 12.106, 12.252], [-0.801, 5.332, 12.281], [-7.218, 4.857, 12.158], [1.795, 4.911, 12.191], [3.257, 7.637, 11.846], [-5.686, 7.561, 11.865], [-4.635, 5.132, 11.827], [4.365, 5.192, 11.775], [-2.746, 6.918, 11.554], [-11.73, 6.952, 11.515], [-1.342, 9.12, 11.452], [1.747, 2.403, 11.367], [-2.664, 3.892, 10.842], [-5.728, 10.663, 10.842], [0.312, 7.279, 10.842], [-8.702, 7.279, 10.842], [-1.046, 1.991, 10.234], [-4.109, 8.762, 10.234], [-2.729, 11.002, 10.189], [0.335, 4.232, 10.189], [-5.611, 3.558, 9.853], [-8.675, 10.329, 9.853], [-6.757, 5.976, 9.799], [2.257, 5.976, 9.799], [-4.151, 6.239, 9.484], [4.862, 6.239, 9.484], [-4.619, 12.629, 9.426], [-1.555, 5.858, 9.426], [2.596, 8.317, 8.8], [-6.418, 8.317, 8.8], [-1.872, 8.34, 8.846], [1.192, 1.57, 8.846], [-3.726, 3.977, 8.15], [-6.789, 10.748, 8.15], [-4.187, 10.36, 8.166], [-1.124, 3.589, 8.166], [-8.678, 6.296, 7.784], [0.336, 6.296, 7.784], [-1.553, 10.703, 7.892], [1.511, 3.932, 7.892], [-5.612, 5.69, 7.456], [3.402, 5.69, 7.456], [-1.098, 1.095, 7.441], [-4.162, 7.866, 7.441], [0.352, 9.311, 6.953], [-8.661, 9.311, 6.953], [-5.584, 12.683, 6.923], [-2.52, 5.912, 6.923], [1.961, 7.46, 6.247], [-7.053, 7.46, 6.247], [-2.552, 2.793, 6.05], [-5.615, 9.564, 6.05], [-2.42, 9.091, 6.084], [0.644, 2.32, 6.084], [-3.617, 11.328, 5.814], [-0.553, 4.557, 5.814], [-7.057, 4.899, 5.5], [1.957, 4.899, 5.5], [-4.392, 4.437, 5.65], [-7.456, 11.208, 5.65], [-9.477, 14.477, 18.338], [-10.965, 16.961, 18.371], [-0.806, 12.691, 18.633], [-3.304, 11.17, 18.484], [-4.968, 13.542, 18.376], [-6.945, 15.915, 18.656], [-8.567, 18.519, 18.693], [-10.243, 20.88, 18.662], [-2.546, 15.067, 18.448], [-4.581, 17.462, 18.745], [-6.017, 19.768, 18.004], [-13.578, 15.459, 18.52], [0.189, 16.364, 18.59], [-7.447, 12.037, 18.678], [-11.539, 14.973, 18.349], [-13.196, 17.467, 18.53], [-2.918, 13.116, 18.637], [-5.419, 11.573, 18.502], [-7.286, 13.985, 18.5], [-8.934, 16.484, 18.453], [-10.669, 18.954, 18.515], [-0.368, 14.564, 18.654], [-4.802, 15.527, 18.492], [-6.556, 17.913, 18.571], [-8.079, 20.358, 18.722], [-3.627, 9.191, 18.408], [-2.196, 17.0, 18.528], [-9.871, 12.505, 18.55], [-9.846, 12.605, 20.667], [-11.497, 14.99, 20.566], [-13.227, 17.429, 20.601], [-3.683, 9.216, 20.665], [-5.431, 11.618, 20.606], [-7.28, 14.029, 20.665], [-9.006, 16.448, 20.634], [-10.71, 18.884, 20.62], [-2.922, 13.082, 20.683], [-4.675, 15.457, 20.654], [-6.488, 17.926, 20.728], [-8.057, 20.342, 20.746], [-0.399, 14.547, 20.722], [-2.124, 16.948, 20.666], [-9.386, 14.514, 20.609], [-11.111, 16.938, 20.604], [-0.764, 12.596, 20.698], [-3.307, 11.14, 20.628], [-5.073, 13.548, 20.634], [-6.846, 15.968, 20.695], [-8.588, 18.401, 20.719], [-10.277, 20.825, 20.699], [-2.546, 15.03, 20.624], [-4.282, 17.415, 20.73], [-5.985, 19.845, 20.69], [-13.639, 15.509, 20.657], [0.085, 16.466, 20.669], [-7.63, 12.094, 20.702], [-9.374, 14.524, 22.815], [-11.112, 16.942, 22.815], [-0.772, 12.589, 22.815], [-3.335, 11.138, 22.815], [-5.073, 13.557, 22.815], [-6.811, 15.975, 22.815], [-8.549, 18.393, 22.815], [-10.287, 20.811, 22.815], [-2.51, 15.008, 22.815], [-4.248, 17.426, 22.815], [-5.987, 19.844, 22.815], [-13.674, 15.491, 22.815], [0.052, 16.458, 22.815], [-7.636, 12.106, 22.815], [-11.524, 15.008, 22.815], [-13.262, 17.426, 22.815], [-2.923, 13.073, 22.815], [-5.485, 11.622, 22.815], [-7.223, 14.04, 22.815], [-8.961, 16.458, 22.815], [-10.7, 18.876, 22.815], [-0.36, 14.524, 22.815], [-4.661, 15.491, 22.815], [-6.399, 17.909, 22.815], [-8.137, 20.327, 22.815], [-3.747, 9.204, 22.815], [-2.098, 16.942, 22.815], [-9.786, 12.589, 22.815], [-9.786, 12.589, 24.928], [-11.524, 15.008, 24.928], [-13.262, 17.426, 24.928], [-3.747, 9.204, 24.928], [-5.485, 11.622, 24.928], [-7.223, 14.04, 24.928], [-8.962, 16.458, 24.928], [-10.7, 18.877, 24.928], [-2.923, 13.073, 24.928], [-4.661, 15.491, 24.928], [-6.399, 17.909, 24.928], [-8.137, 20.328, 24.928], [-0.36, 14.524, 24.928], [-2.098, 16.942, 24.928], [-9.374, 14.524, 24.928], [-11.112, 16.942, 24.928], [-0.772, 12.589, 24.928], [-3.335, 11.138, 24.928], [-5.073, 13.557, 24.928], [-6.811, 15.975, 24.928], [-8.549, 18.393, 24.928], [-10.287, 20.811, 24.928], [-2.51, 15.008, 24.928], [-4.248, 17.426, 24.928], [-5.987, 19.844, 24.928], [-13.674, 15.491, 24.928], [0.052, 16.458, 24.928], [-7.636, 12.106, 24.928]]}, "run_times": ["search of a film's placings with PET-MAD (208 atoms): 249 s on 16 vCPUs (Intel Xeon).", "r²SCAN+rVV10 relaxation of a slab, 5 runs (96 to 208 atoms): 54 to 726 s each on 16 vCPUs (AMD EPYC)."]}